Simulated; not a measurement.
{"formula": "YAuGe", "space_group": "P6_3mc", "property": "the elastic constants, and the bulk, shear and Young's moduli, in HSE06+D3", "method": {"name": "small strains in HSE06, starting from the crystal as relaxed in HSE06+D3", "program": "dft", "run_in": "HSE06+D3", "as_run": ["The DFT code strained the relaxed crystal in HSE06+D3. Its stresses are corrected for a coarse k-mesh by runs of r²SCAN+rVV10. r²SCAN+rVV10 has next to no gap there, so a second coarse mesh checks that correction."], "by_quantity": ["bulk modulus: HSE06+D3, Hill's mean"], "in_general": "The crystal is relaxed in HSE06, with D3 dispersion if its ground state is in HSE06+D3 or has layers, chains or molecules, and strained slightly along each independent direction, in its magnetic order. Each cell's atoms are relaxed on a coarse k-mesh, and r²SCAN's change of stress on a fine one corrects for that, except in magnetic, correlated or nearly gapless insulators. The moduli are Hill's means at 0 K. The DFT code relaxes the crystal and each strained cell's atoms, and gives the stresses. Our own scripts combine them and fit the constants.", "caveats": ["Those differ slightly, which adds to the error of any difference between the runs, and can by itself fail a check."]}, "notes": ["The DFT code strained the relaxed crystal in HSE06+D3. Its stresses are corrected for a coarse k-mesh by runs of r²SCAN+rVV10. r²SCAN+rVV10 has next to no gap there, so a second coarse mesh checks that correction."], "structure": {"cell": {"a": 4.387, "c": 7.113}, "sites": [["Y", "2a", 0, 0, 0], ["Au", "2b", "1/3", "2/3", 0.2133], ["Ge", "2b", "1/3", "2/3", 0.7947]], "relaxed_in": "HSE06+D3", "starting_structure": "a measured one from the Crystallography Open Database"}, "values": {"bulk_modulus_in_HSE06+D3_in_GPa": 115, "shear_modulus_in_HSE06+D3_in_GPa": 67, "Young's_modulus_in_HSE06+D3_in_GPa": 168}, "notes_on_the_results": {"notes": ["Elastic constants in GPa (atoms relaxed under strains of about 2%, x along a and y in the plane of a and b): C₁₁ = 224, C₁₂ = 106, C₁₃ = 63.3, C₃₃ = 156, C₄₄ = 77.3.", "A polycrystal, by Hill's mean: bulk modulus 115 GPa, shear modulus 66.6 GPa, Young's modulus 168 GPa, Poisson's ratio 0.26.", "With 245 k-points on the coarse mesh in place of 144, the bulk and shear moduli are 115 and 66.8 GPa, and single strains' stiffnesses move by up to 1%.", "Held at HSE06+D3's lattice and not its own, and with its atoms relaxed, r²SCAN+rVV10 gives a bulk modulus of 127 GPa and a shear modulus of 62.1 GPa."], "on_the_method": {"caveats": ["With 245 k-points on the coarse mesh in place of 144, the bulk and shear moduli are 115 and 66.8 GPa, and single strains' stiffnesses move by up to 1%."]}}, "run_times": {"this_calculation": ["r²SCAN+rVV10 relaxation in a fixed cell for the elastic constants, 5 runs (6 atoms, 2,560 k-points): from 25 s (3 steps) to 2.5 min (6 steps) on 16 vCPUs (AMD EPYC), summing to 5.9 min.", "HSE06+D3 relaxation in a fixed cell for the elastic constants, 4 runs (6 atoms, 144 k-points): from 62 s (4 steps) to 4.7 min (6 steps) on 16 vCPUs, summing to 10 min.", "r²SCAN+rVV10 single point for the elastic constants, 8 runs (6 atoms): from 8 s to 26 s (both of those: 245 k-points) on 4 vCPUs, summing to 2.3 min.", "r²SCAN+rVV10 single point for the elastic constants, 3 runs (6 atoms, 2,560 k-points): 12 to 22 s each on 16 vCPUs, summing to 55 s.", "r²SCAN+rVV10 single point for the elastic constants (6 atoms, 2,560 k-points): 51 s on 4 vCPUs (Intel Xeon).", "HSE06+D3 single point for the elastic constants, 4 runs (6 atoms, 245 k-points): 28 to 75 s each on 16 vCPUs, summing to 3.4 min.", "Together these used 5.6 vCPU-hours."]}}